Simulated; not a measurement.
{"formula": "Sc2CoAl3", "space_group": "P6_3/mmc", "property": "Bader charges", "method": {"name": "r²SCAN, with Bader's analysis of the density", "program": "our DFT code", "known_error": "In our tests on over 100 crystals, our DFT code's and VASP's mean charges of an element differed by 0.01 e in the median, and by about 0.3 e at most, in perchlorates, where our DFT code's match a calculation with all the electrons."}, "notes": ["A Bader charge is not an oxidation state: in a salt it's usually smaller, and in an alloy it also counts how the atoms share the space.", "Our own script averages the atoms' charges, and gives any maximum of the density on a bond between two like atoms of a non-metal or metalloid to those atoms.", "Electrons between the atoms, as in an electride, count as an atom's unless the density has a maximum there.", "The remaining notes are on the crystal's structure and ground state.", "r²SCAN can give a metal moments that are too large, or that the real one lacks, and can choose the wrong order."], "structure": {"cell": {"a": 5.268, "c": 8.238}, "sites": [["Sc", "4f", "1/3", "2/3", 0.0564], ["Co", "2a", 0, 0, 0], ["Al", "6h", 0.8358, 0.6716, 0.25]], "relaxed_in": "r²SCAN", "starting_structure": "a calculated one from the Open Quantum Materials Database"}, "values": {"mean_charges_e": {"Sc": 1.42, "Co": -2.72, "Al": -0.04}, "mean_basin_volumes_Å3": {"Sc": 12.1, "Co": 25.6, "Al": 16.4}}, "ground_state": {"method": "r²SCAN", "program": "our DFT code", "energy_above_hull_meV_per_atom": 0, "magnetic_order": "ferrimagnetic"}, "run_times": {"this_property": ["Our DFT code, r²SCAN single point with Bader charges (12 atoms, 864 k-points, spin-polarised): 32 s on 16 vCPUs (AMD EPYC)."]}}